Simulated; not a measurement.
{"formula": "Zn3MnSe4", "space_group": "P-43m", "property": "magnetic ordering temperature, exchange couplings and magnons", "method": {"name": "r²SCAN fit to collinear orders' energies, with a classical Monte Carlo", "program": "The DFT code and UppASD 6.0.2", "known_error": "On insulators in our tests, it came within a quarter of the measured ordering temperature for 8 of 17, and was mostly too high."}, "notes": ["The couplings are from the energies of collinear orders, with the relaxed crystal held. 10 runs were made, in cells of up to 32 atoms. The k-meshes have 12 to 32 points.", "The magnons are from linear spin-wave theory without anisotropy.", "The Curie–Weiss temperature is much rougher than an ordering temperature, and can have the wrong sign where couplings compete.", "A coupling's neighbours are the number of such pairs that an atom of its first site has, on average.", "With the same couplings, quantum spins S would have mean-field and Curie–Weiss temperatures (S + 1)/S times as large as these classical ones.", "For Cr, Mn, Fe and Ni, r²SCAN's couplings are about 1.2 to 2.2 times too strong (judging by Alaei et al., arXiv:2504.15764). Classical spins order too low, which partly hides that in the temperature.", "The remaining notes are on the crystal's structure and ground state.", "r²SCAN can choose the wrong magnetic order, or give one to a crystal that really has none."], "caution": "Some of these results are doubtful; see the notes after them.", "structure": {"cell": {"a": 5.735}, "sites": [["Zn", "3c", 0, 0.5, 0.5], ["Mn", "1b", 0.5, 0.5, 0.5], ["Se", "4e", 0.2447, 0.2447, 0.2447]], "relaxed_in": "r²SCAN", "starting_structure": "a calculated one from the Alexandria database"}, "values": {"neel_temperature_K": 6.8, "mean_field_temperature_K": 11, "curie_weiss_temperature_K": -9.6, "model_keeps_the_order": true, "magnon_bandwidth_meV": 2.8, "fastest_magnon_speed_km_per_s": 0.94, "slowest_magnon_speed_km_per_s": 0.59, "mean_spins_with_what_they_induce_μB": {"Mn": 5.0}, "chief_couplings": [{"pair": "Mn–Mn", "distance_Å": 5.73, "neighbours": 6, "spins": "33% opposed", "J_meV": 0.53}, {"pair": "Mn–Mn", "distance_Å": 8.11, "neighbours": 12, "spins": "67% opposed", "J_meV": -0.47}]}, "ground_state": {"method": "r²SCAN", "program": "dft", "energy_above_hull_meV_per_atom": 123, "magnetic_order": "antiferromagnetic"}, "notes_on_the_results": {"notes": ["They are fitted to E = −Σ J e·e over pairs of unit vectors, so a positive J favours parallel spins. There are 2 couplings, out to 8.1 Å, which take in those of longer bonds. The fit misses the energies by 0.11 meV per spin, where those energies span 6.0 meV per spin. So large a misfit could hide weak couplings that matter, so the results are rough.", "All of one atom's couplings add up to: Mn +2.95 meV. In such a sum each counts as positive where it favours this order. In the model, parallel spins lie 2.7 meV per spin above this order, with the structure held.", "In the model this order is stable against every small turn, so no spiral, canting or other order lies lower.", "Couplings that oppose this order cancel 50% of those that favour it. The Monte Carlo's figure is sensitive to errors in that share.", "The remaining notes are on the crystal's structure and ground state.", "Another structure of this formula, one built by analogy with a form of MgZn₃Se₄, in space group I-42m, lies 110 meV per atom below the crystal.", "Without a U, the gap in r²SCAN of a compound with moments on an open d shell can be several times too narrow."]}, "run_times": {"this_property": ["r²SCAN single point, 10 runs (spin-polarised): from 26 s (16 atoms, 3×3×3 k-mesh) to 85 s (32 atoms, 16 k-points) on 4 vCPUs (Intel Xeon), summing to 8.2 min.", "UppASD, classical Heisenberg Monte Carlo temperature scan with the model's ground state and spin waves (2 spins and 18 couplings per cell, supercells of some thousands of spins): 13 s on 16 vCPUs (Intel Xeon).", "Together these used 36 vCPU-minutes."]}}